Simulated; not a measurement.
{"formula": "CaYBiSe4", "space_group": "P2/m", "property": "effective masses", "method": {"name": "r²SCAN+rVV10 without spin–orbit coupling or phonons, as the bare bands' conductivity masses, averaged over each edge's carriers at 300 K", "program": "The DFT code and BoltzTraP2 26.3.1", "known_error": "In our tests against HSE06 with spin–orbit coupling, r²SCAN's mean masses were 8% off for the electrons of 12 semiconductors and 13% off for the holes of nine, which were mostly too light."}, "notes": ["A carrier's mass is the harmonic mean over directions.", "The distance to the next band is the least at one k-point, among the states within 0.1 eV of the edge.", "Spin–orbit coupling on its heavy atoms can change the masses markedly.", "Coordinates of k are in the reciprocal axes of the conventional cell."], "caution": "The crystal's structure or ground state is in some doubt; see the notes after the results.", "values": {"electron_mass_mₑ": 0.47, "electron_masses_by_direction_mₑ": {"along b": 0.3, "along [101]": 0.34, "along [10−1]": 12}, "electron_density_of_states_mass_mₑ": 0.96, "effective_density_of_conduction_states_at_300_K_per_cm3": 2.4e+19, "conduction_bottom_at": "Γ", "distance_to_the_next_conduction_band_eV": 0.86, "hole_mass_mₑ": 0.52, "hole_masses_by_direction_mₑ": {"at 16° from a": 0.3, "at 16° from the normal to the ab plane": 0.76, "along b": 0.91}, "hole_density_of_states_mass_mₑ": 0.65, "effective_density_of_valence_states_at_300_K_per_cm3": 1.3e+19, "valence_top_at": "zone-boundary point k = (0, 0.5, 0)", "distance_to_the_next_valence_band_eV": 0.55}, "structure": {"cell": {"a": 7.087, "b": 4.145, "c": 7.121, "beta": 108.45}, "sites": [["Ca", "1a", 0, 0, 0], ["Y", "1g", 0.5, 0, 0.5], ["Bi", "1f", 0, 0.5, 0.5], ["Se", "2m", 0.2541, 0, 0.7457], ["Se", "2n", 0.262, 0.5, 0.2529]], "relaxed_in": "r²SCAN+rVV10", "starting_structure": "a calculated one, made by putting other elements into a structure from the Materials Project or the Crystallography Open Database and relaxing it with the learned potential PET-OMat"}, "ground_state": {"method": "r²SCAN+rVV10", "program": "dft", "energy_above_hull_meV_per_atom": 26, "magnetic_order": "none"}, "notes_on_the_results": {"notes": ["The remaining notes are on the crystal's structure and ground state.", "Spin–orbit coupling narrows the gap in r²SCAN+rVV10 little, if at all. In our tests on such compounds of Pb, Bi or Po, that gap was typically 20 to 30% narrower than HSE06's, which may itself be too wide."]}, "run_times": {"this_property": ["r²SCAN+rVV10 single point with band energies, 2 runs (7 atoms, 54 k-points): 11 s (bands at 18 k-points) and 17 s (bands at 78 k-points) on 4 vCPUs (AMD EPYC).", "r²SCAN+rVV10 single point with band energies, 4 runs (7 atoms, 54 k-points): from 9 s (bands at 261 k-points) to 11 s (bands at 320 k-points) on 16 vCPUs (AMD EPYC), summing to 39 s.", "BoltzTraP2, band interpolation and Boltzmann transport (7 atoms, 2 bands, 606 irreducible k-points): 27 s on 4 vCPUs (AMD EPYC).", "Together these used 14 vCPU-minutes."]}}